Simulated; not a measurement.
{"formula": "Ca2ScTaO6", "space_group": "P2_1/c", "property": "elastic stiffness", "method": {"name": "r²SCAN, from the stresses under strains of about 1% with the atoms relaxed, at 0 K", "program": "dft", "known_error": "In our tests of r²SCAN on semiconductors and insulators without moments, the bulk modulus was typically 6% from the measured one (167 crystals), and the shear modulus 4%, mostly too high (57)."}, "notes": ["The constants are the independent ones, in Voigt's notation, with x along a and y in the plane of a and b.", "The first three moduli are a polycrystal's, as Hill's means of Reuss's and Voigt's bounds, and they give the sound speeds and the Debye temperature. The hydrostatic bulk modulus is a single crystal's, in the limit of zero pressure. The minimum conductivity is Cahill's estimate of what vibrations alone would carry in the same solid fully disordered, at high temperature, and isn't the crystal's.", "An elastically stable crystal can still have unstable vibrations.", "The values leave out spin–orbit coupling.", "The remaining notes are on the crystal's structure and ground state.", "In a wide-gap oxide of Ti, V, Nb, Ta, Mo or W, the gap in r²SCAN is typically 0 to 15% below the measured edge of absorption, by our tests."], "structure": {"cell": {"a": 5.487, "b": 5.655, "c": 9.586, "beta": 124.97}, "sites": [["Ca", "4e", 0.2612, 0.0507, 0.7486], ["Sc", "2a", 0, 0, 0], ["Ta", "2d", 0.5, 0, 0.5], ["O", "4e", 0.1598, 0.0337, 0.2573], ["O", "4e", 0.2576, 0.6964, 0.0492], ["O", "4e", 0.3601, 0.2108, 0.0536]], "relaxed_in": "r²SCAN", "starting_structure": "a calculated one from the Materials Project"}, "values": {"bulk_modulus_GPa": 169, "shear_modulus_GPa": 98.1, "young_modulus_GPa": 247, "poisson_ratio": 0.26, "elastically_stable": true, "elastic_constants_GPa": {"C11": 281, "C12": 122, "C13": 94.7, "C22": 309, "C23": 95.9, "C33": 306, "C44": 106, "C55": 91.9, "C66": 101, "C15": -1.3, "C25": 3.6, "C35": -6.7, "C46": 1.7}, "density_g_per_cm3": 5.48, "hydrostatic_bulk_modulus_GPa": 169, "bulk_modulus_bounds_GPa": [169, 169], "shear_modulus_bounds_GPa": [97.7, 98.6], "universal_anisotropy_index": 0.05, "bulk_over_shear_modulus": 1.72, "young_moduli_along_x_y_z_GPa": [221, 245, 262], "linear_compressibilities_along_x_y_z_per_TPa": [2.1, 1.77, 2.06], "longitudinal_sound_speed_km_per_s": 7.4, "transverse_sound_speed_km_per_s": 4.23, "mean_sound_speed_km_per_s": 4.7, "debye_temperature_K": 608, "minimum_lattice_thermal_conductivity_W_per_m_K": 1.7}, "ground_state": {"method": "r²SCAN", "program": "dft", "energy_above_hull_meV_per_atom": 0, "magnetic_order": "none"}, "run_times": {"this_property": ["r²SCAN relaxation in a fixed cell for the elastic constants, 9 runs (20 atoms, 72 k-points): from 12 s (1 step) to 86 s (4 steps) on 4 vCPUs, summing to 7.2 min."]}}